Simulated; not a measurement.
{"formula": "Sr3Sc2O6", "space_group": "I4/mmm", "property": "point defect", "of": {"defect": "Sc on Sr's site", "site": ["Sr", "2a", 0, 0, 0]}, "method": {"name": "r²SCAN supercell at one k-point, searched from several starting structures in PBEsol, relaxed in VASP, given its energies by single points in our DFT code, corrected for its size, and set against HSE06's band edges", "program": "VASP 6.6.1 for the supercells' structures, with our DFT code for their energies, our DFT code for the band edges and the permittivity, and pydefect 0.10.1 for the correction", "known_error": "This sort of defect wasn't checked systematically, but donors' levels deeper than 0.1 eV were 0.4 eV from measured ones on average, and anion vacancies' 0.6 eV; formation energies were 0.5 eV off for Schottky and Frenkel pairs, nearly all in halides, and a like calculation of neutral oxygen vacancies was 0.8 eV off. All those tests but the oxygen vacancies' had VASP's energies for the supercells, and not our DFT code's. The cells weren't relaxed again in our DFT code, which would usually change the energies only slightly."}, "notes": ["The remaining notes are on the crystal's structure and ground state.", "The gap in r²SCAN is typically 20 to 30% too narrow, by our tests."], "caution": "Some of these results are doubtful; see the notes after them.", "values": {"host_band_gap_eV": 4.04, "stable_charges": [1, 0], "further_charges_may_be_stable": true, "transition_levels": [{"charges": "+1/0", "above_valence_band_eV": null, "below_conduction_band_eV": null}], "formation_energy_with_fermi_level_at_valence_band_top_eV": {"+1": -2.56, "0": null}, "formation_energy_with_fermi_level_in_mid_gap_eV": -0.54, "growth_for_these_energies": {"favours_the_defect": "most", "chemical_potentials_from_elements_at_0_K_eV": {"Sc": -0.86, "Sr": 0.0}, "in_equilibrium_with": ["the phases into which the crystal would decompose, in its place", "elemental Sr", "solid SrO from the Materials Project", "solid SrSc₂O₄ from the Materials Project"]}, "opposite_growth": {"chemical_potentials_from_elements_at_0_K_eV": {"Sc": -8.14, "Sr": -4.85}, "in_equilibrium_with": ["the phases into which the crystal would decompose, in its place", "O₂ gas at 1000 K and 1 bar", "solid SrO from the Materials Project", "solid SrSc₂O₄ from the Materials Project"], "adds_to_formation_energy_eV": 2.42}, "unpaired_electrons": {"+1": 0, "0": 1}}, "structure": {"cell": {"a": 4.056, "c": 20.066}, "sites": [["Sr", "2a", 0, 0, 0], ["Sr", "4e", 0, 0, 0.1811], ["Sc", "4e", 0, 0, 0.3986], ["O", "4e", 0, 0, 0.3013], ["O", "8g", 0, 0.5, 0.0826]], "relaxed_in": "r²SCAN", "starting_structure": "a calculated one, made by putting other elements into a structure from the Materials Project or the Crystallography Open Database and relaxing it with the learned potential PET-OMat"}, "ground_state": {"method": "r²SCAN", "program": "our DFT code", "energy_above_hull_meV_per_atom": 35, "magnetic_order": "none"}, "notes_on_the_results": {"notes": ["Charges from +1 to −1 were calculated, in a supercell of 99 atoms whose images lie 12.2 Å apart. There, at one mean-value k-point, away from Γ, VASP relaxed ten defect structures with PBEsol, and then, with r²SCAN, the best at each charge that the defect held. A relaxation stops, often at its first step in the second functional, once it is predicted to gain under 4 meV more in the first or 8 meV in the second, and that gain is counted. One that runs out of steps may have up to 50 meV left. The size correction (after Kumagai and Oba) uses a static permittivity of 14 to 30 by axis. Of two sites it is on the one that is lowest at a charge of +1, by 0.04 eV in PBEsol. Its other charges were started only there, and on another site its levels may differ.", "Aligned by the mean electrostatic potential, HSE06's valence-band top lies 0.74 eV below r²SCAN's, and its conduction-band bottom 0.31 eV above r²SCAN's, whose gap is 3.00 eV with the supercell's settings. Unless it is said below, a deep level stays put while those edges move, so its depth changes by that edge's shift.", "The formation energies and levels are from single points in our DFT code with r²SCAN, at the same k-point, on the structures that VASP relaxed: the perfect cell's and the defect's at a charge of +1, and also as the trapped electron distorts it. The elements' energies are our DFT code's too, as the chemical potentials are. The structures, the spins, the orbitals that decide which states count and the relaxation that follows a capture are VASP's. So are r²SCAN's own gap and band edges above.", "It isn't known whether the defect can turn negative.", "At a charge of +1, it has 5 O at 2.08 to 2.21 Å, where Sr had 8 O at 2.62 Å (of which 3 O are now 3.11 to 3.40 Å away), and lies 0.4 Å off the site. At a charge of 0 the defect has the localised electron. It is shared by two Sc, which close from 3.53 to 3.22 Å and hold 26% and 17% of its orbital. Farther out, one O at 3.11 Å moves most, by 0.63 Å inwards.", "These energies put the crystal 35 meV per atom above its competing phases of other formulas, so it is taken as level with them, which narrows the chemical potentials' range or fixes them.", "The following capture's numbers are only for information, and aren't settled, since the energy of one of its two charges isn't. At a charge of 0 the defect can capture a hole from the valence-band top, which frees 3.74 eV. The atoms then move, by 5.4 amu^½ Å in mass-weighted distance, and give 0.95 eV to phonons, so the emission peaks at 2.78 eV. Of that relaxation, 0.34 eV is the correction for the cell's size, mostly for the ions' polarisation beyond it. The motion and its forces are only those within the cell. By the forces that set off that motion, the phonons' mean energy is 62 meV, and so the Huang–Rhys factor is 15. That makes the band 0.57 eV wide at half its height in the cold, and 0.63 eV at 300 K. The two states' parabolas cross 2.0 eV up, which is the classical barrier to capture without light. Any error in HSE06's gap passes into these energies.", "Where Sc has a partly filled d or f shell, its levels are less sure, since r²SCAN misplaces such a shell. At a charge of −1 the extra electrons spread widely from each of the search's usual starting structures that settled in PBEsol, whose conduction band lies too low. So three distorted starting structures were relaxed again at a k-point where that band lies 0.34 eV higher. None gave a settled structure with those electrons localised in the gap. A DX centre isn't ruled out.", "At a charge of 0 the electron is loosely trapped. In our tests such ones came out up to 1.1 eV deeper than in HSE06, so that charge's energy and levels aren't settled.", "These numbers aren't settled, and are only for information. With the Fermi level at the valence-band top, the formation energy came out at 1.17 eV at a charge of 0. A localised carrier's energy is from an orbital of the distorted cell without it, and moves with its band edge from r²SCAN to HSE06. Counted from the valence-band top, the runs put the level (+1/0) at 3.74 eV.", "O₂ is taken as no richer than at 1000 K and 1 bar, and all else is at 0 K. With the Fermi level less than 2.56 eV above the valence-band top its energy is below zero, so it would form until it had pushed the Fermi level back.", "Only the nearest neighbours are listed, so longer bonds may be left out. HSE06 often makes so wide a gap too narrow, by a few tenths of an eV or, in the widest, by over 2 eV, so levels may lie further from one edge or both than is given, and one just inside the true gap may be missed. The edges' error also passes into the formation energies of charged states, and of those with a shallow or localised carrier."]}, "run_times": {"this_property": ["Our DFT code, r²SCAN single point (11 atoms, 64 k-points): 7 s on 4 vCPUs (AMD EPYC).", "Our DFT code, HSE06 single point with band energies (11 atoms, 49 k-points, bands at 2 k-points): 30 s on 16 vCPUs (AMD EPYC).", "Our DFT code, r²SCAN single point with band energies (11 atoms, 147 k-points, bands at 4 k-points): 10 s on 4 vCPUs (AMD EPYC).", "Our DFT code, r²SCAN DFPT Γ-point phonons, permittivity and Born charges with their ground state (11 atoms, 64 k-points, further k-points of its own for the field's response): 15 s on 16 vCPUs (AMD EPYC).", "pydefect, finite-size charge corrections, 17 runs: 2 to 5 s each on 4 vCPUs, summing to 46 s.", "Our DFT code, r²SCAN single point, 3 runs (99 atoms, 1 k-point): from 51 s (charged cell) to 2.1 min on 4 vCPUs (Intel Xeon), summing to 3.8 min.", "Our DFT code, r²SCAN single point with band energies (11 atoms, 147 k-points, bands at 19 k-points): 15 s on 4 vCPUs (Intel Xeon).", "Its runs, timed or not, include those on the perfect crystal, and any on an element, but not those behind its hull of competing phases."]}}